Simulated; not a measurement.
{"formula": "BaCaZn2", "space_group": "P4/mmm", "property": "plasma frequency and Fermi velocity", "method": {"name": "r²SCAN", "program": "The DFT code and BoltzTraP2 26.3.1", "known_error": "In our tests on 28 metals, its plasma frequencies missed the measured ones by 13% in the median and were mostly too high, most of all in the magnets Fe and FeSn, at 1.7 and 2.6 times the measured."}, "notes": ["BoltzTraP2 interpolated the bands from 765 irreducible k-points. The sums over the Fermi surface are at 300 K, without spin–orbit coupling. The plasma frequency is Drude's, unscreened. All electrons are taken to have one mean free path λ, which isn't calculated. Correlations that make electrons heavier are left out."], "values": {"plasma_frequency_eV": 4.54, "rms_fermi_velocity_1e5_m_per_s": 5.57, "resistivity_times_mean_free_path_1e-16_ohm_m2": 14.6, "lowest_plasma_frequency_eV": 4.22, "highest_plasma_frequency_eV": 4.7, "resistivity_times_mean_free_path_along_best_axis_1e-16_ohm_m2": 13.5, "resistivity_times_mean_free_path_along_worst_axis_1e-16_ohm_m2": 17.3}, "structure": {"cell": {"a": 3.9, "c": 7.587}, "sites": [["Ba", "1a", 0, 0, 0], ["Ca", "1b", 0, 0, 0.5], ["Zn", "2h", 0.5, 0.5, 0.3021]], "relaxed_in": "r²SCAN", "starting_structure": "a calculated one from the Alexandria database"}, "ground_state": {"method": "r²SCAN", "program": "dft", "energy_above_hull_meV_per_atom": 59, "magnetic_order": "none"}, "notes_on_the_results": {"notes": ["The plasma frequency is 4.70 eV in the ab plane and 4.22 along c, with a root mean square of 4.54. On their own k-mesh, these sums have 0.73 states per eV and atom at the Fermi level.", "The resistivity times λ is 13.5 × 10⁻¹⁶ Ω m² in the ab plane and 17.3 along c, with a harmonic mean of 14.6.", "The remaining notes are on the crystal's structure and ground state.", "The crystal's relaxation began in space group Pmmm with 4 atoms in the primitive cell, and ended within 0.03 Å of the higher symmetry of space group P4/mmm."]}, "run_times": {"this_property": ["r²SCAN single point with band energies, 4 runs (4 atoms, 392 k-points): from 11 s (bands at 122 k-points) to 17 s (bands at 320 k-points) on 4 vCPUs (AMD EPYC), summing to 59 s.", "r²SCAN single point with band energies (4 atoms, 392 k-points, bands at 765 k-points): 11 s on 16 vCPUs (AMD EPYC).", "BoltzTraP2, band interpolation and Boltzmann transport, 3 runs (4 atoms, 5 bands): from 8 s (122 irreducible k-points) to 14 s (765 irreducible k-points) on 4 vCPUs (AMD EPYC), summing to 30 s.", "Together these used 8.9 vCPU-minutes."]}}